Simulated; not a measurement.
{"formula": "Ca3SnO", "space_group": "Pm-3m", "property": "point defect", "of": {"defect": "Ca vacancy"}, "method": {"name": "HSE06 supercell at one k-point, with the atoms held where r²SCAN left them after a search in PBEsol, and corrected for its size", "program": "VASP 6.6.1, with our DFT code for the band gap and the permittivities, and pydefect 0.10.1 for the correction", "known_error": "This sort of defect wasn't checked systematically, but donors' levels deeper than 0.1 eV were 0.3 eV from measured ones on average, and anion vacancies' 0.5 eV."}, "notes": ["Charges from +2 to −2 were calculated, in a supercell of 50 atoms whose images lie 10.8 Å apart. There, at one mean-value k-point, away from Γ, VASP relaxed 19 defect structures with PBEsol, and then, with r²SCAN, the best at each charge that the defect held. A relaxation stops, often at its first step in the second functional, once it is predicted to gain under 4 meV more in the first or 8 meV in the second, and that gain is counted. One that runs out of steps may have up to 50 meV left. The size correction (after Kumagai and Oba) uses a static permittivity of 26, from our DFT code's perturbation theory with r²SCAN. That functional gives this crystal a direct gap of only 0.14 eV, so the permittivity is a rough one, from a coarse k-mesh that avoids the points of high symmetry.", "At a charge of 0 or above, the vacancy's holes can bond the anions around it in many ways. So further starting structures brought those anions together, or moved one towards the empty site. The most promising new structures, if any, were also relaxed in r²SCAN, and count where it finds them clearly lower. A still lower one isn't ruled out.", "A shallow level's depth isn't the hybrid's own, since the model takes its mass and permittivity from the study in r²SCAN.", "The values leave out spin–orbit coupling.", "The remaining notes are on the crystal's structure and ground state.", "With spin–orbit coupling a gap in r²SCAN is usually too narrow, so it needn't be nearer the real one than the gap without."], "caution": "Some of these results are doubtful; see the notes after them.", "structure": {"cell": {"a": 4.817}, "sites": [["Ca", "3c", 0, 0.5, 0.5], ["Sn", "1a", 0, 0, 0], ["O", "1b", 0.5, 0.5, 0.5]], "relaxed_in": "r²SCAN", "starting_structure": "a measured one from the Crystallography Open Database"}, "values": {"host_band_gap_eV": 0.37, "stable_charges": [0, -1, -2], "transition_levels": [{"charges": "0/-1", "above_valence_band_eV": 0.0, "below_conduction_band_eV": 0.37, "kind": "shallow acceptor"}, {"charges": "-1/-2", "above_valence_band_eV": 0.01, "below_conduction_band_eV": 0.35, "kind": "shallow acceptor"}]}, "ground_state": {"method": "r²SCAN", "program": "our DFT code", "energy_above_hull_meV_per_atom": 0, "magnetic_order": "none"}, "notes_on_the_results": {"notes": ["VASP then ran HSE06 on two of the defect's structures and on the perfect cell, with the atoms held. Those are the states that were stable in r²SCAN or might become so, and the hybrid hasn't tested any other charge. The valence-band top is the perfect cell's highest level, moved by r²SCAN's step from its k-point to the true top, and the gap of 0.4 eV is HSE06's by our DFT code.", "As the Fermi level rises through the gap, the defect's charge goes from 0 to −1, then −2. (0/−1) is shallow: no deeper state of its hole was found, and a hydrogen-like model with a calculated band mass of 0.19 free-electron masses binds it by under 0.01 eV. (−1/−2) is shallow: no deeper state of its hole was found, and a hydrogen-like model with a calculated band mass of 0.19 free-electron masses binds it by roughly 0.015 eV. No positive state was found to be stable in the gap.", "Counting from the valence-band top, the study from r²SCAN's energies, in the same gap, has (0/−1) shallow, under 0.01 eV from the valence-band top by a hydrogen-like model; (−1/−2) shallow, about 0.015 eV from the valence-band top by a hydrogen-like model.", "At a charge of −2, its 2 nearest O (at first 2.41 Å away) move about 0.2 Å outwards.", "In HSE06 some of the charge is in a band at a charge of −1, so that state is left out.", "These further numbers aren't settled. A state at a charge of −1 isn't counted, since some of the charge is in a band. If it is counted, then by HSE06's own states, at −1 and −2, (−1/−2) lies 0.26 eV inside the valence band. The energy of so spread a hole depends on the cell. At its one k-point, the perfect crystal's highest filled level lies 0.65 eV below the valence-band top, and the hole gains up to 0.12 eV by exchange with itself.", "The remaining notes are on the crystal's structure and ground state.", "In r²SCAN, a gap as narrow as this crystal's is often half the real one, or less."]}, "run_times": {"this_property": ["Our DFT code, HSE06 single point (5 atoms, 128 k-points): 9 s on 16 vCPUs (AMD EPYC).", "Our DFT code, HSE06 single point with band energies, 4 runs (5 atoms, 128 k-points, bands at 2 k-points): 16 to 19 s each on 16 vCPUs (AMD EPYC), summing to 69 s.", "Our DFT code, r²SCAN single point with band energies (5 atoms, 256 k-points, bands at 4 k-points): 5 s on 4 vCPUs (AMD EPYC).", "Our DFT code, r²SCAN DFPT permittivity and Born charges with their ground state (5 atoms, 5×5×5 k-mesh): 31 s on 4 vCPUs (AMD EPYC).", "Our DFT code, r²SCAN DFPT Γ-point phonons with their ground state (5 atoms, 5×5×5 k-mesh): 1.7 min on 4 vCPUs (AMD EPYC).", "pydefect, finite-size charge corrections, 16 runs: 2 to 3 s each on 4 vCPUs (AMD EPYC), summing to 34 s.", "Its runs, timed or not, include those on the perfect crystal, and the semilocal search for the defect's structures."]}}